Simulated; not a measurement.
{"formula": "Y2CdGe2", "space_group": "P4/mbm", "property": "Seebeck coefficient against doping and temperature", "of": {"carriers": "holes"}, "method": {"name": "Boltzmann equation at a constant relaxation time, on HSE06's bands with spin–orbit coupling, as our own script fitted them to its levels and r²SCAN's", "program": "The DFT code and BoltzTraP2 26.3.1", "known_error": "In our tests on five undoped semimetals at 300 K, it had the wrong sign in two, and missed the measured coefficients by 8 to 79 μV/K, while it gave another, Fe₂VAl, a false gap of about 1 eV. In later tests with the DFT code on ScAs and WSi₂, whose bands overlap by over 1 eV, it had the right signs, and missed their small coefficients by up to 7 μV/K. Our only test on a doped crystal whose bands overlap by over 0.1 eV in r²SCAN was Cu₃SbSe₄, which is really a semiconductor, and there it missed measured coefficients by up to 370 μV/K."}, "notes": ["Each mass is that of one parabolic band with as many holes and the same conductivity or Seebeck coefficient. Those are of the holes alone, and count the undoped crystal's own among them.", "The values without an axis are for grains of all orientations side by side.", "While one sign of carrier conducts, the coefficient depends on how the relaxation time changes with energy, and not on its length. The second set of values has scattering in proportion to the density of states, which in doped crystals missed measurements by more, nearly always falling short, and sometimes had the wrong sign. Among undoped semimetals it had the measured sign in CoSi, NbP, NbAs, TaAs and ScAs, but on r²SCAN's bands not in Fe₂VAl.", "Doping only moves the Fermi level in the static crystal's bands, which is crude at 10²¹ per cm³. Phonon drag and polarons are left out, and whether the crystal can be so doped or so heated isn't calculated."], "caution": "Some of these results are doubtful; see the notes after them.", "values": {"net_doping_per_cm3": [1e+18, 1e+19, 1e+20, 1e+21], "seebeck_coefficient_microvolt_per_K": {"300 K": [-1, -1, -1, 0], "600 K": [1, 1, 1, 2], "900 K": [4, 4, 4, 7]}, "seebeck_coefficient_with_scattering_by_density_of_states_microvolt_per_K": {"300 K": [-1, -1, 0, 1], "600 K": [0, 0, 0, 3], "900 K": [2, 2, 2, 6]}, "seebeck_coefficient_by_axis_microvolt_per_K": {"a": {"300 K": [5, 5, 5, 6], "600 K": [12, 12, 12, 14], "900 K": [21, 21, 21, 24]}, "c": {"300 K": [-9, -9, -9, -10], "600 K": [-15, -15, -15, -18], "900 K": [-19, -19, -19, -21]}}, "conductivity_over_relaxation_time_1e18_per_ohm_m_s": {"300 K": [180, 180, 180, 180], "600 K": [180, 180, 180, 180], "900 K": [180, 180, 180, 190]}, "conductivity_over_relaxation_time_by_axis_1e18_per_ohm_m_s": {"a": {"300 K": [160, 160, 160, 170], "600 K": [160, 160, 160, 170], "900 K": [160, 160, 160, 170]}, "c": {"300 K": [240, 240, 230, 210], "600 K": [230, 230, 230, 210], "900 K": [230, 230, 230, 210]}}, "undoped_seebeck_coefficient_microvolt_per_K": {"300 K": -1, "600 K": 1, "900 K": 4}, "undoped_seebeck_coefficient_with_scattering_by_density_of_states_microvolt_per_K": {"300 K": -1, "600 K": 0, "900 K": 2}, "undoped_seebeck_coefficient_by_axis_microvolt_per_K": {"a": {"300 K": 5, "600 K": 12, "900 K": 21}, "c": {"300 K": -9, "600 K": -15, "900 K": -19}}, "undoped_conductivity_over_relaxation_time_1e18_per_ohm_m_s": {"300 K": 180, "600 K": 180, "900 K": 180}, "undoped_conductivity_over_relaxation_time_by_axis_1e18_per_ohm_m_s": {"a": {"300 K": 160, "600 K": 160, "900 K": 160}, "c": {"300 K": 240, "600 K": 230, "900 K": 230}}, "undoped_carriers_of_each_sign_per_cm3": {"300 K": 1.2e+21, "600 K": 1.2e+21, "900 K": 1.3e+21}, "fermi_level_below_the_valence_band_top_eV": {"300 K": [1.03, 1.03, 1.04, 1.12], "600 K": [1.03, 1.03, 1.04, 1.12], "900 K": [1.03, 1.03, 1.04, 1.12]}, "conductivity_mass_in_electron_masses": {"300 K": [0.3, 0.3, 0.31, 0.36], "600 K": [0.31, 0.31, 0.32, 0.37], "900 K": [0.33, 0.33, 0.33, 0.38]}, "seebeck_mass_in_electron_masses": {"300 K": [0.53, 0.53, 0.53, 0.61], "600 K": [0.58, 0.58, 0.58, 0.68], "900 K": [0.64, 0.64, 0.65, 0.73]}, "highest_power_factor_over_relaxation_time_1e10_W_per_m_K2_s": {"600 K": 0.066, "900 K": 0.92}, "doping_at_that_power_factor_per_cm3": {"600 K": 1e+21, "900 K": 1e+21}, "seebeck_coefficient_at_that_power_factor_microvolt_per_K": {"600 K": 2, "900 K": 7}, "overlap_of_these_bands_eV": 1.38}, "structure": {"cell": {"a": 7.296, "c": 4.198}, "sites": [["Y", "4g", 0.1789, 0.6789, 0], ["Cd", "2b", 0, 0, 0.5], ["Ge", "4h", 0.379, 0.879, 0.5]], "relaxed_in": "r²SCAN", "starting_structure": "a calculated one from the Materials Project"}, "ground_state": {"method": "r²SCAN", "program": "dft", "energy_above_hull_meV_per_atom": 0, "magnetic_order": "none"}, "notes_on_the_results": {"notes": ["The bands are r²SCAN's, corrected by a fit to HSE06's own levels at 37 k-points. Near the edges the fit misses a point that is left out of it by about 5 meV, on average.", "The bands have an overlap of 1.38 eV, against an overlap of 1.26 eV in r²SCAN with spin–orbit coupling. A narrow gap or an overlap can change much with the method, and these results with it. HSE06 was made self-consistent on a thin k-mesh, which can widen a narrow gap by about 0.05 eV.", "Within 0.3 eV of their top, the valence bands have maxima at Z (one valley). Valleys with a barrier of under 15 meV between them count as one.", "BoltzTraP2 interpolated the bands from 705 k-points that symmetry leaves distinct, and misses further points in and around the overlap by about 6 meV.", "If the real crystal has a gap, even HSE06 may leave it too narrow or closed, since the structure was relaxed without one, which can move the bonds that set it.", "The undoped crystal's own electrons and holes change the coefficient by 10 μV/K or more up to 10²¹ per cm³ at 300 K, up to 10²¹ at 600 K and up to 10²¹ at 900 K, and the second set's often at heavier doping and lower temperature too. Those values, of which some even have their sign reversed, hang on the overlap, and on giving electrons and holes the same relaxation time.", "The undoped values hang on the overlap, and the coefficient above all on the assumption that electrons and holes have the same relaxation time.", "The highest power factor is sought among the dopings of 10¹⁷ to 10²¹ per cm³ that give the coefficient the carriers' own sign, and leave the Fermi level within 0.5 eV of the overlap. At 600 and 900 K it is still rising at one of those limits. At 300 K there is no such doping. At 600 and 900 K its coefficient is under 100 μV/K in size, so the carriers' own conduction of heat would leave a poor thermoelectric."]}, "run_times": {"this_property": ["r²SCAN+SOC single point with band energies, 13 runs (10 atoms, 224 k-points): from 15 s (bands at 27 k-points) to 1.7 min (bands at 85 k-points) on 16 vCPUs, summing to 8.0 min.", "Gaussian-process model of a hybrid's correction to the bands, 3 runs: 1 to 2 s each on 4 vCPUs (AMD EPYC), summing to 5 s.", "HSE06+SOC single point with band energies, 2 runs (10 atoms, 16 k-points, light settings): 2.9 min (bands at 12 k-points) and 3.4 min (bands at 18 k-points) on 16 vCPUs (Intel Xeon).", "BoltzTraP2, band interpolation and Boltzmann transport (10 atoms, 14 bands, 705 irreducible k-points): 26 s on 4 vCPUs (AMD EPYC).", "BoltzTraP2, band interpolation and search for valleys (10 atoms, 14 bands, 705 irreducible k-points): 20 s on 4 vCPUs (AMD EPYC).", "Together these used 3.9 vCPU-hours."]}}